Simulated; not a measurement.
{"material": "amorphous Sb₂₀Ge₁₅Se₆₅", "nominal_atomic_percent": {"Ge": 15.0, "Sb": 20.0, "Se": 65.0}, "how_its_cells_were_made": "A learned potential (a NEP) cooled 6 melts of about 100 atoms (starting temperature 1200 K) at 0.7 K/ps, under 0.3 GPa, and another, PET-MAD, annealed them. VASP, in r²SCAN+rVV10 without spin, then relaxed each glass's atoms and volume at 0 K. The melts were cooled under a load, which was chosen to bring six trial glasses near their measured densities. So fast a quench leaves more disorder than a real glass has, and the composition may really crystallise or unmix.", "cells": 6, "density": {"method": "The volume that VASP's r²SCAN+rVV10 gave after the learned potential's quench.", "known_error": "It was about 4% under the measured density in 32 chalcogenide glasses and films.", "g_per_cm3": 4.7}, "thermal_conductivity": {"method": "Calculated by the harmonic theory of Allen and Feldman, in r²SCAN+rVV10 without spin, by our plane-wave PAW DFT code. That relaxed each cell's atoms again at its volume, to 0.003 eV/Å, and found its force constants by perturbation theory, at 300 eV and Γ. They were interpolated to 4×4×4 wavevectors, with the long-ranged forces of the Born charges. Those forces are left out in cell 5, where the filled and empty levels at that k-point, which may be a defect's, lie within 0.5 eV, and the levels there are smeared by 0.05 eV. A mode's diffusivity sums its couplings to the others by the heat flux, and we gave that sum's delta function a Gaussian's standard deviation of 0.36 to 0.37 meV, which is four spacings of the lower half of the modes. The modes have Bose–Einstein statistics, and the structure is frozen at every temperature. Anharmonicity, the long free paths of sound waves, any electrons' heat and a film's interfaces are left out.", "known_error": "It usually reads low, and it failed its check on changes. For about 35 chalcogenide glasses and films at room temperature, it gave a median of about 0.75 of the measured value, and 0.6 to 1.15 for eight in ten. Most bulk selenides read about 0.7, as did Ge₂Sb₂Te₅, the best-measured film, while one laboratory's films and two Te-rich glasses mostly read high. It followed the changes among bulk Ge–Ga–Se glasses, but among like tellurides it did worse than assuming none. Other temperatures are unchecked, and many such glasses soften or crystallise below 600 K.", "numerical_tests": "In tests on about ten chalcogenide cells, another k-point moved the value at 300 K by up to 4%, and the recommended 500 eV by about 1% at most. Leaving out the Born charges' forces lowered it by 2 to 6%. VASP's force constants, with our own sum, gave 7% more in one cell. Twice the atoms moved GeSe₂'s by −1 ± 3%.", "cautions": ["Some of these results are doubtful; see the notes after them."], "at_300_k_w_per_m_k": 0.146, "its_standard_error_over_the_cells": 0.003, "by_cell_at_300_k_w_per_m_k": {"1": 0.151, "2": 0.149, "3": 0.156, "4": 0.145, "5": 0.14, "6": 0.135}, "thermal_diffusivity_at_300_k_mm2_per_s": 0.113, "by_temperature_w_per_m_k": {"100 K": 0.132, "150 K": 0.14, "200 K": 0.143, "250 K": 0.145, "300 K": 0.146, "400 K": 0.147, "500 K": 0.148, "600 K": 0.148}, "notes_on_the_results": {"cautions": ["In cell 1, some interpolated modes away from Γ are imaginary, and are left out."]}}, "minimum_thermal_conductivity": {"method": "Cahill and Pohl's formula, for comparison, with the speeds of sound from Voigt's averages of VASP's r²SCAN+rVV10 elastic constants. For those a learned potential proposed how the ions follow a strain.", "known_error": "It reads high. For about 35 chalcogenides, the value at 300 K was a median 1.3 times the measured one, and 1.1 to 2.1 for eight in ten. Such cells' Young's moduli average about 14% under the measured ones, so the speeds are probably a little low.", "longitudinal_and_transverse_speeds_km_per_s": [2.18, 1.22], "at_300_k_w_per_m_k": 0.26, "at_high_temperature_w_per_m_k": 0.26}, "thermodynamics": {"method": "Our harmonic sums over the same r²SCAN+rVV10 modes of our DFT code, at constant volume.", "known_error": "They weren't checked against measurements. They leave out anharmonicity, expansion, the glass transition and the configurational entropy.", "heat_capacity_j_per_g_k": {"100 K": 0.206, "150 K": 0.242, "200 K": 0.26, "250 K": 0.269, "300 K": 0.275, "400 K": 0.28, "500 K": 0.283, "600 K": 0.285}, "vibrational_entropy_at_300_k_j_per_k_and_mole_of_atoms": 42.4, "zero_point_energy_mev_per_atom": 25.3}, "vibrations": {"method": "Our sums over the same harmonic r²SCAN+rVV10 modes and Allen–Feldman diffusivities of our DFT code, with the cells pooled. A participation ratio is 1 where all atoms share a mode's energy equally.", "known_error": "They weren't checked against measurements. In four cells of various glasses, VASP's wavenumbers agreed within about 5 cm⁻¹ (root mean square). So small a cell describes the lowest band poorly, and overstates a localised mode's participation ratio.", "columns": ["per cent of the modes", "their mean diffusivity in mm²/s", "per cent of the conductivity at 300 K", "their mean participation ratio at Γ", "per cent of the infrared intensity at Γ, by the Born charges of cells 1, 2, 3, 4 and 6"], "by_wavenumber_per_cm": {"0 to 20": [2.7, 0.465, 11.8, 0.39, 0.4], "20 to 40": [9.0, 0.28, 23.4, 0.47, 1.8], "40 to 60": [11.1, 0.198, 20.2, 0.47, 2.6], "60 to 80": [11.7, 0.149, 16.1, 0.45, 4.1], "80 to 100": [10.9, 0.112, 11.2, 0.41, 5.9], "100 to 120": [8.0, 0.069, 5.0, 0.32, 4.9], "120 to 140": [4.9, 0.042, 1.8, 0.22, 3.4], "140 to 160": [2.2, 0.028, 0.5, 0.09, 5.1], "160 to 180": [3.9, 0.039, 1.3, 0.12, 12.8], "180 to 200": [8.2, 0.046, 3.3, 0.2, 16.1], "200 to 220": [8.3, 0.037, 2.6, 0.19, 8.8], "220 to 240": [3.9, 0.017, 0.6, 0.1, 5.2], "240 to 260": [2.6, 0.017, 0.4, 0.08, 7.1], "260 to 280": [5.0, 0.021, 0.8, 0.1, 10.0], "280 to 300": [5.0, 0.02, 0.8, 0.09, 8.2], "300 to 320": [2.4, 0.011, 0.2, 0.06, 3.4], "320 to 340": [0.2, 0.001, 0.0, 0.03, 0.2]}}, "dielectric_response": {"method": "Perturbation theory in r²SCAN+rVV10 by our DFT code, on one shifted k-point, with the ions' part from the harmonic modes at Γ. One soft mode can dominate that part in a cell, so these are medians over cells 1, 2, 3, 4 and 6.", "known_error": "These weren't checked against measurements, and defect levels in a quenched cell's gap can inflate them. In 99 chalcogenide cells the electronic constant was a median 6% above that of a method in VASP, and the static one 9%.", "electronic_dielectric_constant": 8.09, "static_dielectric_constant": 16.2, "mean_born_charges_e": {"Ge": 2.48, "Sb": 2.93, "Se": -1.48}}, "run_times": ["r²SCAN+rVV10 relaxation, perturbation theory with a field and Allen–Feldman sums in our DFT code, 5 runs (100 atoms): 990 to 1,222 s each on 16 vCPUs (AMD EPYC).", "r²SCAN+rVV10 relaxation, perturbation theory and Allen–Feldman sums in our DFT code (100 atoms): 964 s on 16 vCPUs (AMD EPYC)."]}